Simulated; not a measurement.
{"formula": "Mg8Ga2Sn", "space_group": "C2/m", "property": "Mössbauer parameters", "of": {"nucleus": "119Sn"}, "method": {"name": "r²SCAN", "program": "dft", "known_error": "In our tests its isomer shifts missed 27 measured ones by 0.12 mm/s on average, and its splittings were typically a quarter off, and too large for tin(II)."}, "notes": ["The parameters are for atoms at rest. Velocities are for the γ ray of 23.87 keV. The splitting has the sign of eQVzz, for the excited level's tabulated quadrupole moment Q of −132 mb (Stone, IAEA, INDC(NDS)-0833, 2021).", "The isomer shift is against CaSnO₃ or SnO₂, from the density at the nucleus by a straight line that is fitted to the measured shifts of 27 sites. How well it ranks similar crystals hasn't been tested.", "Spin–orbit coupling is left out, which can move the gradients at and beside Sn. In our tests it moved some heavy elements' by next to nothing, and Bi's in Bi₂Se₃ by over half."], "structure": {"cell": {"a": 16.205, "b": 4.551, "c": 6.966, "beta": 114.25}, "sites": [["Mg", "4i", 0.0953, 0, 0.4676], ["Mg", "4i", 0.1744, 0, 0.9377], ["Mg", "4i", 0.3114, 0, 0.7174], ["Mg", "4i", 0.4704, 0, 0.2421], ["Ga", "4i", 0.3172, 0, 0.3238], ["Sn", "2a", 0, 0, 0]], "relaxed_in": "r²SCAN", "starting_structure": "a calculated one from the Alexandria database"}, "values": {"sites": {"Sn": {"isomer_shift_mm_per_s": 2.0, "quadrupole_splitting_mm_per_s": -0.43, "Vzz_1e21_V_per_m2": 5.04, "asymmetry": 0.33, "Vzz_axis": "at 41° to its shortest bond (to Mg)"}}}, "ground_state": {"method": "r²SCAN", "program": "dft", "energy_above_hull_meV_per_atom": 52, "magnetic_order": "none"}, "notes_on_the_results": {"notes": ["At Sn, a coarser mesh of k-points changes the quadrupole splitting by 0.03 mm/s.", "By Löwdin's projections, Sn's valence shell holds 1.76 s and 4.34 p electrons, of which the p orbital along the axis of Vzz holds 1.43 electrons, and the two across it 1.46 each on average. These counts move charge from anions to cations, so they compare only between sites with like neighbours, and to about 0.03 electron. In our tests an imbalance of under 0.2 electron followed the gradient poorly. In a few test crystals an s electron was worth about +3.6 mm/s of shift, and a p electron −0.4."]}, "run_times": {"this_property": ["r²SCAN single point with electric field gradients, 2 runs (11 atoms): 11 s (384 k-points) and 22 s (972 k-points) on 16 vCPUs (AMD EPYC).", "r²SCAN single point (11 atoms, 384 k-points): 12 s on 16 vCPUs (AMD EPYC).", "Together these used 12 vCPU-minutes."]}}